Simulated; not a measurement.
{"formula": "Cd3(AsO4)2", "space_group": "P2_1/c", "property": "point defect", "of": {"defect": "In on Cd's site", "site": ["Cd", "4e", 0.0513, 0.1165, 0.1557]}, "method": {"name": "HSE06 supercell at one k-point, with the atoms held where r²SCAN left them after a search in PBEsol, and corrected for its size", "program": "VASP 6.6.1, with our DFT code for the band gap and the permittivities, and pydefect 0.10.1 for the correction"}, "notes": ["Charges from +1 to −1 were calculated, in a supercell of 104 atoms whose images lie 10.6 Å apart. There, at one mean-value k-point, away from Γ, VASP relaxed twelve defect structures with PBEsol, and then, with r²SCAN, the best at each charge that the defect held. A relaxation stops, often at its first step in the second functional, once it is predicted to gain under 4 meV more in the first or 8 meV in the second, and that gain is counted. One that runs out of steps may have up to 50 meV left. The size correction (after Kumagai and Oba) uses a static permittivity of 10.3 to 11.6 by axis. Of three sites it is on the one that is lowest at a charge of +1, by 0.05 and 0.16 eV in PBEsol. Its other charges were started only there, and on another site its levels may differ.", "Only the nearest neighbours are listed, so longer bonds may be left out.", "The remaining notes are on the crystal's structure and ground state.", "The gap of an oxide of Zn, Cd, In or tetravalent Sn in r²SCAN is often half the real one."], "caution": "Some of these results are doubtful; see the notes after them.", "values": {"host_band_gap_eV": 3.5, "stable_charges": [1, 0], "transition_levels": [{"charges": "+1/0", "above_valence_band_eV": 3.47, "below_conduction_band_eV": 0.04, "kind": "shallow donor"}]}, "structure": {"cell": {"a": 9.283, "b": 12.048, "c": 6.634, "beta": 98.36}, "sites": [["Cd", "4e", 0.0513, 0.1165, 0.1557], ["Cd", "4e", 0.2817, 0.0809, 0.666], ["Cd", "4e", 0.356, 0.692, 0.6305], ["As", "4e", 0.082, 0.6366, 0.8922], ["As", "4e", 0.3931, 0.0877, 0.187], ["O", "4e", 0.0764, 0.2043, 0.5972], ["O", "4e", 0.0787, 0.5669, 0.6697], ["O", "4e", 0.1204, 0.5624, 0.1089], ["O", "4e", 0.2115, 0.7345, 0.8759], ["O", "4e", 0.2644, 0.0761, 0.9812], ["O", "4e", 0.2921, 0.1341, 0.3617], ["O", "4e", 0.47, 0.5383, 0.7518], ["O", "4e", 0.477, 0.6813, 0.3457]], "relaxed_in": "r²SCAN", "starting_structure": "a measured one from the Crystallography Open Database"}, "ground_state": {"method": "r²SCAN", "program": "our DFT code", "energy_above_hull_meV_per_atom": 0, "magnetic_order": "none"}, "notes_on_the_results": {"notes": ["VASP then ran HSE06 on two of the defect's structures and on the perfect cell, with the atoms held. Those are the states that were stable in r²SCAN or might become so, and the hybrid hasn't tested any other charge. The valence-band top is the perfect cell's highest level, moved by r²SCAN's step from its k-point to the true top, and the gap of 3.5 eV is HSE06's by our DFT code.", "As the Fermi level rises through the gap, the defect's charge goes from +1 to 0. (+1/0) is shallow: no deeper state of its electron was found, and a hydrogen-like model with a calculated band mass of 0.32 free-electron masses binds it by roughly 0.037 eV. No negative state was found to be stable in the gap.", "Counting from the valence-band top, the study from r²SCAN's energies, in the same gap, has (+1/0) shallow, about 0.037 eV from the conduction-band bottom by a hydrogen-like model.", "At a charge of +1, it has 6 O at 2.12 to 2.31 Å, where Cd had 6 O at 2.21 to 2.48 Å.", "In HSE06 some of the charge is in a band at a charge of 0, so that state is left out.", "At a charge of −1 the extra electrons spread widely from each of the search's usual starting structures that settled in PBEsol, whose conduction band lies too low. So four distorted starting structures were relaxed again at a k-point where that band lies 1.04 eV higher. None gave a settled structure with those electrons localised in the gap. A DX centre isn't ruled out.", "These further numbers aren't settled. A state at a charge of 0 isn't counted, since some of the charge is in a band. If it is counted, then by HSE06's own states, at +1 and 0, (+1/0) lies 0.18 eV inside the conduction band. The energy of so spread an electron depends on the cell. At its one k-point, the perfect crystal's lowest empty level lies 0.42 eV above the conduction-band bottom, and the electron gains up to 0.09 eV by exchange with itself.", "A shallow level's depth isn't the hybrid's own, since the model takes its mass and permittivity from the study in r²SCAN. HSE06 often makes so wide a gap too narrow, by a few tenths of an eV or, in the widest, by over 2 eV, so levels may lie further from one edge or both than is given, and one just inside the true gap may be missed."], "on_the_method": {"known_error": "Twenty donors' levels were 0.13 eV from measured ones on average, but the eight deeper than 0.1 eV were 0.3 off and the worst 1.2."}}, "run_times": {"this_property": ["Our DFT code, r²SCAN single point (52 atoms, 12 k-points): 28 s on 4 vCPUs (AMD EPYC).", "Our DFT code, HSE06 single point with band energies (52 atoms, 12 k-points, bands at 1 k-point): 5.1 min on 32 vCPUs (AMD EPYC).", "Our DFT code, r²SCAN single point with band energies (52 atoms, 45 k-points, bands at 4 k-points): 31 s on 16 vCPUs (AMD EPYC).", "Our DFT code, r²SCAN DFPT Γ-point phonons, permittivity and Born charges with their ground state (52 atoms, 24 k-points, further k-points of its own for the field's response): 10 min on 16 vCPUs (AMD EPYC).", "pydefect, finite-size charge corrections, 12 runs: 2 to 3 s each on 4 vCPUs (AMD EPYC), summing to 35 s.", "Its runs, timed or not, include those on the perfect crystal, and the semilocal search for the defect's structures."]}}